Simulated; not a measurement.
{"formula": "KZn4(BO3)3", "space_group": "P2/c", "property": "relaxed structure and ground state", "method": {"name": "r²SCAN", "program": "VASP 6.6.1", "in_general": "The crystal is relaxed with density functional theory in VASP, a plane-wave PAW code, using r²SCAN, a meta-GGA functional, with spin. DFT starts from a learned potential's guess (PET-MAD or PET-OMat) where that lies near the starting structure, and from the starting structure too where the guess goes far. A few collinear magnetic orders are tried wherever a moment survives, and the relaxation keeps the starting symmetry unless such an order lowers it. All this is at 0 K, for perfectly ordered crystals, without zero-point energy, spin–orbit coupling, a Hubbard U or long-range dispersion forces. VASP gives the energies, forces and stresses, and our own optimiser moves the atoms and the cell, with the stress corrected for the finite cutoff."}, "structure": {"cell": {"a": 6.886, "b": 4.994, "c": 12.548, "beta": 93.02}, "sites": [["K", "2e", 0, 0.1988, 0.25], ["Zn", "4g", 0.2083, 0.3375, 0.5596], ["Zn", "4g", 0.489, 0.1512, 0.1233], ["B", "2f", 0.5, 0.6552, 0.25], ["B", "4g", 0.1866, 0.1512, 0.95], ["O", "2f", 0.5, 0.379, 0.25], ["O", "4g", 0.0389, 0.2512, 0.8883], ["O", "4g", 0.2563, 0.1091, 0.4335], ["O", "4g", 0.2751, 0.2938, 0.0343], ["O", "4g", 0.4084, 0.2075, 0.6671]], "relaxed_in": "r²SCAN", "starting_structure": "a measured one from the Crystallography Open Database", "before_relaxation": {"space_group": "P2/c", "cell": {"a": 6.882, "b": 4.994, "c": 12.575, "beta": 92.95}, "sites": [["K", "2e", 0, 0.2044, 0.25], ["Zn", "4g", 0.2083, 0.3351, 0.5602], ["Zn", "4g", 0.4894, 0.1532, 0.1239], ["B", "2f", 0.5, 0.6592, 0.25], ["B", "4g", 0.1901, 0.1554, 0.9513], ["O", "2f", 0.5, 0.3815, 0.25], ["O", "4g", 0.0417, 0.2567, 0.8897], ["O", "4g", 0.2575, 0.1056, 0.4347], ["O", "4g", 0.2755, 0.2961, 0.035], ["O", "4g", 0.4067, 0.204, 0.668]]}}, "values": {"volume_Å3_per_atom": 12.67, "density_g_per_cm3": 3.68, "formation_energy_eV_per_atom": -2.127, "cohesive_energy_eV_per_atom": 5.09, "band_gap_eV": 3.41, "least_direct_gap_eV": 3.43, "magnetic_order": "none"}, "measured": ["Measured at an unlisted temperature: a = 6.882 Å, b = 4.994 Å, c = 12.575 Å and β = 92.95° (Chen et al., Solid State Sciences, 2004; COD 1510922). The relaxed volume is 0.2% smaller. In the measured cell, the relaxed fractional coordinates put every atom within 0.04 Å of its measured place."], "notes_on_the_results": {"notes": ["Relaxed KZn₄(BO₃)₃: space group P2/c, 34 atoms in the primitive cell, 12.67 Å³ per atom, 3.68 g/cm³", "Neighbours: K has 12 O (4 at 2.84 to 2.86 and 8 at 3.25 to 3.66 Å) [2 more O at 4.25 Å]. Zn1 and Zn2 have 4 O at 1.91 to 1.99 Å [ZnO₄ tetrahedron, angles 102 to 120°]. B1 and B2 have 3 O at 1.34 to 1.40 Å. O1 has 1 B at 1.38 Å, 2 Zn at 1.95 Å and 2 K at 3.56 Å. O2 has 1 B at 1.34 Å, 1 Zn at 1.91 Å (B–O–Zn 123°) and 2 K at 2.84 and 3.25 Å. O3 has 1 B at 1.40 Å, 2 Zn at 1.94 and 1.99 Å and 1 K at 2.86 Å. O4 has 1 B at 1.39 Å, 2 Zn at 1.93 and 1.94 Å and 1 K at 3.42 Å. O5 has 1 B at 1.37 Å and 2 Zn at 1.96 and 1.99 Å. The shortest Zn–Zn distance is 3.17 Å, K–B 3.27 Å and K–Zn 3.67 Å.", "Formation energy: −2.127 eV per atom, from bcc K (space group Im-3m), hcp Zn (space group P6_3/mmc), α-rhombohedral B (space group R-3m) and O₂ molecules.", "Magnetism: no moments survive from a start with parallel spins.", "Band gap (r²SCAN): 3.41 eV, indirect, from the zone-boundary point k = (0.5, 0.5, −0.5) to Γ. The least direct gap is 3.43 eV, at Γ. Here k is in the reciprocal axes of the conventional cell."]}, "run_times": {"this_calculation": ["The learned potential PET-MAD, first guess at the structure, which DFT may not use (34 atoms): 19 s on 4 vCPUs (Intel Xeon).", "VASP, r²SCAN single point (34 atoms, 12 k-points, spin-polarised, light settings): 12 min on 4 vCPUs (Intel Xeon).", "VASP, r²SCAN single point (34 atoms, 50 k-points): 7.2 min on 16 vCPUs (AMD EPYC).", "The learned potential PET-OMat, finite-difference Hessian to precondition DFT's relaxation (34 atoms): 15 s on 4 vCPUs (Intel Xeon).", "VASP, r²SCAN relaxation (34 atoms, 12 k-points, 3 steps): 7.9 min on 16 vCPUs (AMD EPYC).", "VASP, r²SCAN single point with band energies (34 atoms, 24 k-points, bands at 88 k-points): 26 min on 16 vCPUs (AMD EPYC).", "Together these used 12 vCPU-hours."]}}